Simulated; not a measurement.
{"formula": "Al2O3", "space_group": "R-3c", "property": "point defect", "of": {"defect": "Na on Al's site"}, "method": {"name": "HSE06 supercell at one k-point, with the atoms relaxed from where r²SCAN left them after a search in PBEsol, and corrected for its size, with r²SCAN's changes of energy in a larger supercell of 190 atoms", "program": "VASP 6.6.1, with our DFT code for the band gap and the permittivities, and pydefect 0.10.1 for the correction", "known_error": "This sort of defect wasn't checked systematically, but donors' levels deeper than 0.1 eV were 0.3 eV from measured ones on average, and anion vacancies' 0.5 eV; it binds localised holes less deeply than our study in r²SCAN, by up to 2 eV in the widest gaps; those tests had no larger supercell and no relaxation in the hybrid. This method failed a later check on impurities of many sorts, though it would have passed without the cases in Ge. It missed 11 of 52 measured levels, and we allowed at most a fifth. With each missed one put at a band edge, it was off by 17% of the gap on average, and a guess of mid-gap by 24%. That leaves out 54 more, which it hadn't settled or hadn't been run for. Of the 33 in hosts other than Ge it missed 2, and was off by 9%, against that guess's 24%."}, "notes": ["Charges from 0 to −2 were calculated, in a supercell of 80 atoms whose images lie 9.5 Å apart. There, at one mean-value k-point, away from Γ, VASP relaxed 18 defect structures with PBEsol, and then, with r²SCAN, the best at each charge that the defect held. A relaxation stops, often at its first step in the second functional, once it is predicted to gain under 4 meV more in the first or 8 meV in the second, and that gain is counted. One that runs out of steps may have up to 50 meV left. The size correction (after Kumagai and Oba) uses a static permittivity of 9.3 to 11.3 by axis.", "This Na has no valence electron left to give once the defect's charge is −2, so at 0 the further holes are on the host's atoms. Only the nearest neighbours are listed, so longer bonds may be left out.", "The remaining notes are on the crystal's structure and ground state.", "The gap in r²SCAN is typically 20 to 30% too narrow, by our tests."], "caution": "Some of these results are doubtful; see the notes after them.", "values": {"host_band_gap_eV": 8.09, "stable_charges": [0, -1, -2], "further_charges_may_be_stable": true, "transition_levels": [{"charges": "0/-1", "above_valence_band_eV": 0.76, "below_conduction_band_eV": 7.34}, {"charges": "-1/-2", "above_valence_band_eV": 1.6, "below_conduction_band_eV": 6.49}], "capture_of_a_carrier": {"charge_before": -1, "captures": "electron", "zero_phonon_line_eV": 6.49, "relaxation_energy_eV": 1.54, "mean_phonon_energy_meV": 86, "huang_rhys_factor": 18.0, "classical_barrier_to_nonradiative_capture_eV": 3.99, "emission_peak_if_radiative_eV": 4.95, "emission_width_at_300_K_eV": 0.89}}, "structure": {"cell": {"a": 4.759, "c": 12.995}, "sites": [["Al", "12c", 0, 0, 0.1481], ["O", "18e", 0.3064, 0, 0.25]], "relaxed_in": "r²SCAN", "starting_structure": "a measured one from the Crystallography Open Database"}, "ground_state": {"method": "r²SCAN", "program": "our DFT code", "energy_above_hull_meV_per_atom": 0, "magnetic_order": "none"}, "notes_on_the_results": {"notes": ["VASP then relaxed the perfect cell and four of the defect's structures in HSE06, on the same lattice. The perfect cell's atoms hardly moved. The valence-band top is the perfect cell's highest level, moved by r²SCAN's step from its k-point to the true top, and the gap of 8.1 eV is HSE06's by our DFT code.", "With r²SCAN, VASP also relaxed the states that are stable or nearly so in a larger supercell, of 190 atoms whose images lie 12.7 Å apart, and corrected them likewise. That changed their energies by −0.01 eV at −1 and −0.13 eV at −2. HSE06 wasn't run in that cell, and its energies at those charges are given the same changes. A still larger cell might move a level by up to as much again, either way.", "As the Fermi level rises through the gap, the defect's charge goes from 0 to −1, then −2. (0/−1) lies 0.76 eV above the valence-band top and 7.34 eV below the conduction-band bottom. (−1/−2) lies 1.60 eV above the valence-band top and 6.49 eV below the conduction-band bottom. No positive state was found to be stable in the gap.", "Counting from the valence-band top, the study from r²SCAN's energies, in the same gap, has (0/−1) not settled; (−1/−2) at 2.52 eV. That study's energy at a charge of −1 isn't plain r²SCAN's, whose self-interaction tends to spread a carrier. The trapped hole's energy is taken from its orbital, as calculated in the same structure without that carrier.", "At a charge of −2, it has 6 O at 2.03 to 2.21 Å, where Al had 6 O at 1.86 to 1.97 Å. At a charge of −1, with one unpaired electron and 86% of the atoms' spin on two O, it has 6 O at 2.04 to 2.25 Å, where Al had 6 O at 1.86 to 1.97 Å. At a charge of 0, it has 6 O at 1.95 to 2.35 Å, where Al had 6 O at 1.86 to 1.97 Å, and lies 0.3 Å off the site, and one O atom has moved 0.9 Å off its site, and two O have formed a bond of 1.48 Å.", "The defect's own relaxation in HSE06 gained 0.03 eV at 0, 0.01 eV at −1 and 0.00 eV at −2. With self-interaction taken out, the study in r²SCAN traps a hole 2.52 eV from the valence-band top, at a charge of −1. Methods can differ by half an eV or more on such a carrier, even on one structure.", "At a charge of −1 the defect can capture an electron from the conduction-band bottom, which frees 6.49 eV. The atoms then move, by 1.4 amu^½ Å in mass-weighted distance, and give 1.54 eV to phonons, so the emission peaks at 4.95 eV. Of that relaxation, 0.47 eV is the correction for the cell's size, mostly for the ions' polarisation beyond it. The motion and its forces are only those within the cell. By the forces that set off that motion, the phonons' mean energy is 86 meV, and so the Huang–Rhys factor is 18. That makes the band 0.85 eV wide at half its height in the cold, and 0.89 eV at 300 K. The two states' parabolas cross 4.0 eV up, which is the classical barrier to capture without light. Any error in HSE06's gap passes into these energies. Stiff modes rule the phonons' mean energy, so the Huang–Rhys factor is a lower bound. In our one test, HSE06 put the emission of C in GaN 0.6 eV too low.", "No run was made at a positive charge, since the search stops where PBEsol shows no level of the defect's own for more holes, so such a state isn't ruled out.", "HSE06 often makes so wide a gap too narrow, by a few tenths of an eV or, in the widest, by over 2 eV, so levels may lie further from one edge or both than is given, and one just inside the true gap may be missed.", "The functionals r²SCAN, HSE06 and DD-RSH-CAM agree that this defect can turn negative (an acceptor level), and that it is stable at a charge of 0, −1 and −2. A level counts here however deep it is, and needn't dope the crystal. Further charges may be stable in each. Of the levels that can be compared, (−1/−2) differs most: r²SCAN, HSE06 and DD-RSH-CAM put it 31%, 20% and 30% of the way up their gaps, and differ by 11% of the gap. Levels that aren't settled in r²SCAN are left out of this comparison, and the functionals may differ more on those. These results aren't independent: each hybrid starts from r²SCAN's structures and spins and tries no other charge, and r²SCAN takes HSE06's band edges.", "Across a series of dopants on Al's site in this crystal, r²SCAN, HSE06 and DD-RSH-CAM agree on the trend of the levels that all three give as values. Among 5 dopants, 13 pairs of those levels have the same charges and lie at least 5% of the gap apart in some functional, and all three put 13 of these pairs in the same order. That leaves out any level that one of them doesn't settle, on which they may agree less. On whether a dopant can turn positive, negative, both or neither anywhere in the gap, they agree for 6 of the 6 whose stable charges all three give."]}, "run_times": {"this_property": ["Our DFT code, r²SCAN single point (10 atoms, 100 k-points): 6 s on 4 vCPUs (Intel Xeon).", "Our DFT code, HSE06 single point with band energies (10 atoms, 4×4×4 k-mesh, bands at 1 k-point): 9 s on 16 vCPUs (AMD EPYC).", "Our DFT code, r²SCAN single point with band energies (10 atoms, 6×6×6 k-mesh, bands at 4 k-points): 5 s on 4 vCPUs (Intel Xeon).", "Our DFT code, r²SCAN DFPT Γ-point phonons, permittivity and Born charges with their ground state (10 atoms, 100 k-points, further k-points of its own for the field's response): 9 s on 16 vCPUs (AMD EPYC).", "pydefect, finite-size charge corrections, 24 runs: 2 to 4 s each on 4 vCPUs, summing to 50 s.", "Its runs, timed or not, include those on the perfect crystal, and the semilocal search for the defect's structures."]}}